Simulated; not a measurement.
{"formula": "BaFe3(PO4)3", "space_group": "Imma", "property": "band gap", "method": {"name": "HSE06, without phonons or spin–orbit coupling", "program": "dft", "known_error": "In our tests on 44 magnetic insulators of 3d metals, HSE06 missed the measured gap, mostly an edge of absorption, by 0.7 eV on average, and was usually too wide."}, "notes": ["The least direct gap is taken within one spin.", "Coordinates of k are in the reciprocal axes of the conventional cell.", "The remaining notes are on the crystal's structure and ground state.", "r²SCAN+U can choose the wrong magnetic order, or give one to a crystal that really has none."], "caution": "The crystal's structure or ground state is in some doubt; see the notes after the results.", "values": {"band_gap_eV": 1.21, "gap_type": "between opposite spins", "valence_top_at": "zone-boundary point k = (0, 0.5, 0.5)", "conduction_bottom_at": "Γ", "least_direct_gap_eV": 2.58, "least_direct_gap_at": "zone-boundary point k = (0, 1, 0)", "sizes_of_the_largest_moments_within_atomic_spheres_μB": {"Fe": 4.1}}, "structure": {"cell": {"a": 10.582, "b": 13.516, "c": 6.641}, "sites": [["Ba", "4e", 0, 0.25, 0.3913], ["Fe", "4a", 0, 0, 0], ["Fe", "8g", 0.25, 0.6319, 0.25], ["P", "4e", 0, 0.25, 0.8964], ["P", "8g", 0.25, 0.0716, 0.25], ["O", "8h", 0, 0.1563, 0.0269], ["O", "8i", 0.1174, 0.25, 0.7578], ["O", "16j", 0.1378, 0.0014, 0.7942], ["O", "16j", 0.2164, 0.1339, 0.4336]], "relaxed_in": "r²SCAN+U (U = 2.5 eV on Fe)", "starting_structure": "a calculated one from the Materials Project"}, "ground_state": {"method": "r²SCAN+U", "program": "dft", "energy_above_hull_meV_per_atom": 0, "band_gap_eV": 0.7, "magnetic_order": "ferrimagnetic", "kind_of_order_is_decided_in_this_method": false}, "notes_on_the_results": {"notes": ["The valence top is in the minority spin, and the conduction bottom in the other.", "The remaining notes are on the crystal's structure and ground state.", "The magnetic order is undecided, since the lowest states are too close to rank with confidence.", "The gap depends on the order: in r²SCAN+U and on the same k-points, another state, with opposed spins and no net moment, has a gap that is 0.17 eV wider."]}, "run_times": {"this_property": ["HSE06 single point with band energies (38 atoms, 24 k-points, bands at 1 k-point, spin-polarised): 97 s on 32 vCPUs (AMD EPYC)."]}}